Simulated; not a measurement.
{"formula": "Ba2LaSnS5", "space_group": "Cmc2_1", "property": "Seebeck coefficient against doping and temperature", "of": {"carriers": "electrons"}, "method": {"name": "Boltzmann equation at a constant relaxation time, on r²SCAN's bands with spin–orbit coupling and without rVV10", "program": "The DFT code and BoltzTraP2 26.3.1", "known_error": "In our tests on six undoped semimetals at 300 K, it had the wrong sign in four, and missed the measured coefficients by 9 to 177 μV/K. In later tests with the DFT code on ScAs and WSi₂, whose bands overlap by over 1 eV, it had the right signs, and missed their small coefficients by up to 7 μV/K. Our only test on a doped crystal whose bands overlap by over 0.1 eV in r²SCAN was Cu₃SbSe₄, which is really a semiconductor, and there it missed measured coefficients by up to 340 μV/K. Our checks add no k-points between the lines that a note describes, so a value can occasionally be off by several times what they show, above all where many bands cross near an edge, as in a supercell."}, "notes": ["Each mass is that of one parabolic band with as many electrons and the same conductivity or Seebeck coefficient. Those are of the electrons alone, and count the undoped crystal's own among them. The Seebeck mass is null where no such band was found.", "While one sign of carrier conducts, the coefficient depends on how the relaxation time changes with energy, and not on its length. The second set of values has scattering in proportion to the density of states, which in doped crystals missed measurements by more, nearly always falling short, and sometimes had the wrong sign. Among undoped semimetals it had the measured sign in CoSi, NbP, NbAs, TaAs and ScAs, but on r²SCAN's bands not in Fe₂VAl.", "Doping only moves the Fermi level in the static crystal's bands, which is crude at 10²¹ per cm³. Phonon drag and polarons are left out, and whether the crystal can be so doped or so heated isn't calculated."], "caution": "Some of these results are doubtful; see the notes after them.", "structure": {"cell": {"a": 4.508, "b": 17.993, "c": 12.454}, "sites": [["Ba", "4a", 0, 0.1125, 0], ["Ba", "4a", 0, 0.128, 0.3709], ["La", "4a", 0, 0.2121, 0.668], ["Sn", "4a", 0, 0.4561, 0.2331], ["S", "4a", 0, 0.0448, 0.6473], ["S", "4a", 0, 0.2898, 0.0215], ["S", "4a", 0, 0.3198, 0.3167], ["S", "4a", 0, 0.365, 0.6831], ["S", "4a", 0, 0.4952, 0.9155]], "relaxed_in": "r²SCAN+rVV10", "starting_structure": "a calculated one from the Alexandria database"}, "values": {"net_doping_per_cm3": [1e+18, 1e+19, 1e+20, 1e+21], "seebeck_coefficient_microvolt_per_K": {"300 K": [2, 2, 3, 6], "600 K": [4, 4, 5, 12], "900 K": [6, 6, 7, 15]}, "seebeck_coefficient_with_scattering_by_density_of_states_microvolt_per_K": {"300 K": [4, 5, 5, 26], "600 K": [8, 8, 10, 47], "900 K": [12, 12, 15, 58]}, "seebeck_coefficient_by_axis_microvolt_per_K": {"a": {"300 K": [2, 2, 2, 6], "600 K": [4, 4, 5, 15], "900 K": [6, 6, 7, 21]}, "b": {"300 K": [null, null, null, null], "600 K": [null, null, null, -232], "900 K": [null, null, null, -217]}, "c": {"300 K": [null, null, null, null], "600 K": [null, null, null, -251], "900 K": [null, null, null, -251]}}, "conductivity_over_relaxation_time_1e18_per_ohm_m_s": {"300 K": [86, 85, 84, 63], "600 K": [85, 85, 84, 64], "900 K": [85, 85, 84, 66]}, "conductivity_over_relaxation_time_by_axis_1e18_per_ohm_m_s": {"a": {"300 K": [250, 250, 250, 190], "600 K": [250, 250, 250, 190], "900 K": [250, 250, 250, 190]}, "b": {"300 K": [null, null, null, null], "600 K": [null, null, null, 0.22], "900 K": [null, null, null, 0.33]}, "c": {"300 K": [null, null, null, 0.62], "600 K": [null, null, null, 1.9], "900 K": [null, null, null, 3.7]}}, "undoped_seebeck_coefficient_microvolt_per_K": {"300 K": 2, "600 K": 4, "900 K": 6}, "undoped_seebeck_coefficient_with_scattering_by_density_of_states_microvolt_per_K": {"300 K": 4, "600 K": 8, "900 K": 12}, "undoped_seebeck_coefficient_by_axis_microvolt_per_K": {"a": {"300 K": 2, "600 K": 4, "900 K": 6}, "b": {"300 K": null, "600 K": null, "900 K": null}, "c": {"300 K": null, "600 K": null, "900 K": null}}, "undoped_conductivity_over_relaxation_time_1e18_per_ohm_m_s": {"300 K": 86, "600 K": 85, "900 K": 85}, "undoped_conductivity_over_relaxation_time_by_axis_1e18_per_ohm_m_s": {"a": {"300 K": 250, "600 K": 250, "900 K": 250}, "b": {"300 K": null, "600 K": null, "900 K": null}, "c": {"300 K": null, "600 K": null, "900 K": null}}, "undoped_carriers_of_each_sign_per_cm3": {"300 K": 1.9e+21, "600 K": 1.9e+21, "900 K": 1.9e+21}, "fermi_level_above_the_conduction_band_bottom_eV": {"300 K": [1.39, 1.39, 1.44, 1.85], "600 K": [1.39, 1.39, 1.44, 1.83], "900 K": [1.39, 1.39, 1.44, 1.82]}, "conductivity_mass_in_electron_masses": {"300 K": [1.4, 1.4, 1.5, 1.9], "600 K": [1.4, 1.4, 1.5, 1.9], "900 K": [1.4, 1.4, 1.5, 1.9]}, "seebeck_mass_in_electron_masses": {"300 K": [null, null, null, 0.74], "600 K": [null, null, null, 0.49], "900 K": [null, null, null, 0.33]}, "overlap_of_these_bands_eV": 2.4}, "ground_state": {"method": "r²SCAN+rVV10", "program": "dft", "energy_above_hull_meV_per_atom": 56, "magnetic_order": "none"}, "notes_on_the_results": {"notes": ["The undoped crystal's own electrons and holes change the coefficient by 10 μV/K or more up to 10²¹ per cm³ at 300 K, up to 10²¹ at 600 K and up to 10²¹ at 900 K, and the second set's often at heavier doping and lower temperature too. Those values, of which some even have their sign reversed, hang on the overlap, and on giving electrons and holes the same relaxation time. r²SCAN can close a real gap. HSE06 gives these bands no gap.", "The bands have an overlap of 2.40 eV, against an overlap of 2.40 eV without spin–orbit coupling. A narrow gap or an overlap can change much with the method, and these results with it. r²SCAN puts empty f bands too low and filled ones too high, so these results would be unreliable if the narrow f bands of La lay near a band edge, which this calculation doesn't tell.", "The sums count the calculated bands' states within 1.2 eV of the band edges, with BoltzTraP2's limit on the Fermi function's argument (fd._FD_XMAX) set to 60. For the second set, our script finds the mean squared velocity at each energy in bins of 0.005 meV, on up to eight randomly shifted k-meshes.", "BoltzTraP2 interpolated the bands from 2,670 k-points that symmetry leaves distinct, and misses further points in and around the overlap by about 3 meV. The crystal's lattice planes lie up to 12.5 Å apart, so each k-point near a band edge was put on a line of 16 across the zone, at right angles to those planes. As a check, the sums were repeated with lines of half as many, and with a Fourier series that is smoother from one line to the next, and on a coarser mesh of the interpolated bands, each time with other random shifts. That changes the given tables of Seebeck coefficients and conductivities by 5% or less, with a coefficient's size taken as at least 86 μV/K and at most 500. Any that it changes by over 5%, or doesn't give, is null, as is an axis's coefficient wherever its conductivity is. So is any mass or power factor that rests on one, or itself changes by over 10%, or whose best doping isn't settled.", "If the real crystal has a gap, even HSE06 may leave it too narrow or closed, since the structure was relaxed without one, which can move the bonds that set it.", "The undoped values hang on the overlap, and the coefficient above all on the assumption that electrons and holes have the same relaxation time.", "The values without an axis are for grains of all orientations side by side. It can conduct under 5% as well along b and along c as it does at best, so the coefficient there is of little use, and a few carriers of the other sign can set it.", "No doping that was calculated gives the coefficient the carriers' own sign, so they have no power factor."]}, "run_times": {"this_property": ["r²SCAN single point (18 atoms, 24 k-points): 23 s on 4 vCPUs (AMD EPYC).", "r²SCAN single point (18 atoms, 180 k-points): 25 s on 16 vCPUs (AMD EPYC).", "r²SCAN single point with band energies (18 atoms, 120 k-points, bands at 99 k-points): 43 s on 16 vCPUs (AMD EPYC).", "r²SCAN+SOC single point with band energies, 6 runs (18 atoms, 120 k-points): from 92 s (bands at 28 k-points) to 6.4 min (bands at 128 k-points) on 16 vCPUs (Intel Xeon), summing to 28 min.", "r²SCAN+SOC single point with band energies, 9 runs (18 atoms, 120 k-points): from 4.7 min (bands at 223 k-points) to 7.4 min (bands at 224 k-points) on 16 vCPUs (Intel Xeon), summing to 53 min.", "BoltzTraP2, band interpolation and Boltzmann transport, 4 runs (18 atoms, 46 bands): from 87 s (1,785 irreducible k-points) to 3.1 min (2,670 irreducible k-points) on 4 vCPUs (AMD EPYC), summing to 8.5 min.", "Together these used 22 vCPU-hours."]}}